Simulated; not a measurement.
{"formula": "NH4PO2F2", "space_group": "Pnma", "property": "orbital make-up of the electronic states", "method": {"name": "r²SCAN+rVV10, with Löwdin's projections of the states", "program": "our DFT code", "known_error": "In our tests on 61 crystals, our DFT code and VASP agreed within 0.05 eV on a centre and 1 point on a share nine times in ten, but another choice of orbitals often changes a share by 10 to 60% of itself, and typically moves a centre by 0.1 eV, or by 0.3 for an early metal's d and 0.7 for a metal's p."}, "notes": ["Our DFT code projects the states on free atoms' orbitals, made orthogonal by Löwdin's method, and our own script averages over energy, so counts and shares are approximate.", "A shell's centre is the mean energy of the middle 80% of its filled states, over all its element's atoms, and its marks are the means around their 10% and 90% points. Its count includes its share of the bonds, so a formally empty shell has one too.", "What a shell has below the lowest energy that is counted, as in the 2s bands of N, O and F, is left out, so its count can be short.", "Energies are from the valence-band top, and states are counted down to −12 eV. A shell may have gaps between its marks, so its centre is a mean and needn't be a level. Weight in a distant band can pull a mark far out, and the centre too.", "The shares of the highest filled and the lowest empty state are means over any states that are degenerate with them. Those within 0.3 eV can differ, since a flatter band nearby can outweigh that state.", "The remaining notes are on the crystal's structure and ground state.", "In a crystal of molecules, the gap in r²SCAN+rVV10 was typically 35 to 45% narrower than by G₀W₀ in our tests."], "caution": "Some of these results are doubtful; see the notes after them.", "structure": {"cell": {"a": 7.666, "b": 6.474, "c": 7.73}, "sites": [["N", "4c", 0.1152, 0.25, 0.1404], ["H", "4c", 0.1384, 0.25, 0.0103], ["H", "4c", 0.2311, 0.25, 0.2046], ["H", "8d", 0.0431, 0.1205, 0.1734], ["P", "4c", 0.1228, 0.25, 0.6718], ["O", "8d", 0.1219, 0.052, 0.7673], ["F", "4c", 0.2807, 0.25, 0.5434], ["F", "4c", 0.4734, 0.25, 0.9661]], "relaxed_in": "r²SCAN+rVV10", "starting_structure": "a measured one from the Crystallography Open Database"}, "values": {"filled_shells": {"N 2p": {"electrons_per_atom": 4.2, "centre_eV": -6.16, "lower_mark_eV": -6.7, "upper_mark_eV": -3.9}, "H 1s": {"electrons_per_atom": 0.4, "centre_eV": -6.33, "lower_mark_eV": -6.8, "upper_mark_eV": -5.7}, "P 3p": {"electrons_per_atom": 1.1, "centre_eV": -4.59, "lower_mark_eV": -7.4, "upper_mark_eV": -1.3}, "O 2p": {"electrons_per_atom": 5.0, "centre_eV": -1.59, "lower_mark_eV": -4.8, "upper_mark_eV": -0.1}, "F 2p": {"electrons_per_atom": 5.5, "centre_eV": -4.89, "lower_mark_eV": -7.8, "upper_mark_eV": -2.8}}, "shares_within_0.3_eV_of_the_valence_band_top_percent": {"O 2p": 92, "F 2p": 5, "P 3p": 1, "N 2p": 1, "the rest": 2}, "shares_within_0.3_eV_of_the_conduction_band_bottom_percent": {"H 1s": 34, "F 2p": 3, "O 2p": 2, "P 3p": 1, "the rest": 60}, "shares_of_the_highest_filled_state_percent": {"O 2p": 91, "F 2p": 6, "P 3p": 1, "N 2p": 1, "the rest": 1}, "shares_of_the_lowest_empty_state_percent": {"H 1s": 35, "F 2p": 2, "O 2p": 2, "the rest": 61}}, "ground_state": {"method": "r²SCAN+rVV10", "program": "our DFT code", "energy_above_hull_meV_per_atom": 0, "magnetic_order": "none"}, "notes_on_the_results": {"notes": ["The rest of the states lies in shells that aren't named, such as most elements' outer s, or in no orbital, as between the atoms. At the conduction-band bottom it is so large that the named shells are a poor description.", "The remaining notes are on the crystal's structure and ground state.", "Its volume ends 7% smaller than in the measured structure from which it began. The calculation leaves out thermal and zero-point expansion."]}, "run_times": {"this_property": ["Our DFT code, r²SCAN+rVV10 single point with density of states (40 atoms, 4×4×4 k-mesh, 504-point k-mesh for the density of states): 37 s on 16 vCPUs (AMD EPYC)."]}}